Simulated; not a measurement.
{"formula": "Ba6PdPtIn", "space_group": "P312", "property": "electric field gradients and quadrupole couplings", "method": {"name": "r²SCAN", "program": "our DFT code", "known_error": "These runs use's own PAW data, which differ from the ground state's."}, "notes": ["The gradients are for atoms at rest. Vzz is the tensor's principal value of largest size. A coupling is the size of eQVzz/h, for the isotope's tabulated quadrupole moment Q (Stone, IAEA, INDC(NDS)-0833, 2021).", "Spin–orbit coupling is left out, which can move the gradients at and beside Pt and In. In our tests it moved some heavy elements' by next to nothing, and Bi's in Bi₂Se₃ by over half.", "We haven't compared a gradient at Pt with measurement, so the known error doesn't cover it."], "caution": "Some of these results are doubtful; see the notes after them.", "structure": {"cell": {"a": 8.134, "c": 7.647}, "sites": [["Ba", "6l", 0.028, 0.3369, 0.2338], ["Pd", "1a", 0, 0, 0], ["Pt", "1c", "1/3", "2/3", 0], ["In", "1f", "2/3", "1/3", 0.5]], "relaxed_in": "r²SCAN", "starting_structure": "a calculated one from the Alexandria database"}, "values": {"sites": {"Ba": {"Vzz_1e21_V_per_m2": 8.29, "asymmetry": 0.77, "isotope": "137Ba", "quadrupole_coupling_size_MHz": 47.3, "highest_NQR_line_MHz": 25.9}, "Pd": {"Vzz_1e21_V_per_m2": -0.8, "asymmetry": 0.0, "isotope": "105Pd", "quadrupole_coupling_size_MHz": 12.8, "highest_NQR_line_MHz": 3.83}, "Pt": {"Vzz_1e21_V_per_m2": -1.1, "asymmetry": 0.0, "Vzz_axis": "along c"}, "In": {"Vzz_1e21_V_per_m2": 4.58, "asymmetry": 0.0, "isotope": "115In", "quadrupole_coupling_size_MHz": 85.4, "highest_NQR_line_MHz": 14.2}}}, "ground_state": {"method": "r²SCAN", "program": "our DFT code", "energy_above_hull_meV_per_atom": 63, "magnetic_order": "none", "kind_of_order_is_decided_in_this_method": false}, "notes_on_the_results": {"notes": ["At Pt, a coarser mesh of k-points changes the gradient by 6%.", "By Löwdin's projections in our DFT code, Pt's d orbitals hold 9.20 electrons, and dxy + dx²−y² − (dxz + dyz)/2 − dz² is 0.00, with z along the axis of Vzz. These counts move charge from anions to cations, so they compare only between sites with like neighbours, and to about 0.03 electron. A positive imbalance makes Vzz more positive, but uneven p orbitals, which aren't counted, often outweigh it.", "The gradient at Pd and Pt is what is left of large parts that cancel. In our repeats of gradients over 0.3 × 10²¹ V/m² that passed our other checks, our DFT code's and VASP's sizes differed by over a quarter at 3 of 36 sites of Pd.", "At Ba, Pd and In, a coarser mesh of k-points may change the gradient by up to a quarter, or by 0.04 × 10²¹ V/m² where it is small."]}, "run_times": {"this_property": ["Our DFT code, r²SCAN single point with electric field gradients (9 atoms, 1,100 k-points): 2.6 min on 4 vCPUs (Intel Xeon).", "Our DFT code, r²SCAN single point with electric field gradients on a coarser k-mesh as a check (9 atoms, 576 k-points): 2.5 min on 4 vCPUs (Intel Xeon).", "Our DFT code, r²SCAN single point (9 atoms, 252 k-points): 59 s on 4 vCPUs (AMD EPYC).", "Together these used 25 vCPU-minutes."]}}